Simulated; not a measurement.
{"material": "amorphous SiO₂/largely crystalline HfO₂ with an oxide layer of 50% Ga and 50% Sc, at 3.6×10¹⁴ cations/cm²", "family": "thinner and thicker dipole layers between amorphous silica and largely crystalline hafnia", "design": {"dopant": "Sc", "codopant": "Ga", "share": 50, "cations": 4}, "added_cations_1e14_per_cm2": {"Ga": 1.81, "Sc": 1.81}, "method": "Learned potentials made this structure. NEP89 quenched the two films, and PET-MAD relaxed them, and then, with every mass set to 25 u, melted the middle of the stack at 5000 K, held it at 3200 K for 4.5 ps, cooled it to 1400 K in 9 ps and then to 100 K, and relaxed it. r²SCAN at 500 eV (PAW, Γ point, dipole correction) then relaxed it for up to 12 steps, towards 0.12 eV/Å. Atoms tagged 0 stayed where the potentials put them, and those tagged 2 moved as one body. The undoped stacks' and crystalline oxides' values were calculated beforehand in the DFT code, with the same PAW files. A threshold shift is the vacuum step of a blank, which is the same stack with a layer of HfO₂, less this stack's. The blank's layer has as many cations as this one. What HSE06 adds to the blank is taken from a blank with eight. No cell was tested for whether bonds still join the silica to the hafnia.", "check_against_measurements": "At this dose the method failed its check. With La, Al and Y, mean shifts from the blank were 0.165 V off, where predicting no shift gives 0.166, though the three came out in the measured order. From the stack with no layer, which wasn't the check's zero, they were 0.05 V off. The measured values were interpolated or scaled from other doses, and the other elements and quantities are unchecked at this one. No measured shift was compared for Ga. Measured with Sc alone, in other stacks: −0.05 V for a whole film of its oxide, with fixed charge taken out (Adachi et al., ECS Transactions 11(4), 157, 2007).", "limits": "There is no silicon channel, gate metal or fixed charge, and the layer was put at the interface by hand. The potentials have no explicit long-range electrostatics. PET-MAD's energies favour large dipoles more than r²SCAN's do, so it probably exaggerates differences between layers. The slab's free faces can set its gap. The melt's height is fixed by an assumed volume for each oxide, which the added thickness mostly repeats.", "note": "This is one small glass. Its step scatters from glass to glass by 0.6 to 1.2 V, depending on the layer, so only the mean of many is a prediction. A state's shares are as the DFT code divides it among the atoms, and another division would give other shares.", "zero_of_the_shifts": "The blank only adds HfO₂ to HfO₂, which should shift nothing, yet its vacuum step lies 0.21 ± 0.05 V from that of the stack with no layer, for an unknown cause. So the zero of these shifts is unsure by about that much, and those from the blank were mostly more negative than the measured ones. This layer's mean shift is negative from the blank and positive from the stack with no layer, so the calculation doesn't show which way it moves a threshold.", "threshold_shift_of_all_cells_V": {"mean": -0.055, "standard_error": 0.077, "cells": 127, "mean_from_the_stack_with_no_layer": 0.153}, "r2SCAN": {"vacuum_step_hafnia_less_silica_eV": -2.113, "slab_gap_eV": 3.618, "highest_filled_state_shares": {"O": 0.94, "Si": 0.02, "Hf": 0.02, "Ga": 0.01, "Sc": 0.01}, "lowest_empty_state_shares": {"O": 0.39, "Si": 0.0, "Hf": 0.6, "Ga": 0.0, "Sc": 0.0}, "threshold_shift_V": 0.452, "largest_force_left_eV_per_angstrom": 0.092, "dopants": {"Ga": {"effective_coordination_number": 3.48, "oxygen_bond_angstrom": 1.831, "share_of_its_oxygens_on_Si": 0.57, "share_of_its_oxygens_on_Hf": 0.43}, "Sc": {"effective_coordination_number": 4.5, "oxygen_bond_angstrom": 2.043, "share_of_its_oxygens_on_Si": 0.8, "share_of_its_oxygens_on_Hf": 0.4}}, "Si_O_Si_bridges": 39, "oxygens_on_one_Si": 18, "O_O_bonds": 0}, "structure_from_the_learned_potentials": {"cell_angstrom": [10.5, 10.5, 28.0], "elements": "O Si O O O O Si O O O Si O O O Si O O Si O Si O Si O O O Si O Si Si O Si Si O O O O Si O O O O O Si O O O O O Si Si Si Si O O O O O O O O Si O O Si Si Si O O Si O Si O O Hf O Hf Hf Hf Hf O Hf O Hf Hf O O Hf O Hf O Hf O Hf O O Hf O O O Hf O Hf O O O O O O O O O O Hf O O O O O O O O O O O Hf Hf Hf O Hf O O Hf O O O O Hf O Hf O Hf O O O O Ga Sc O Ga O O O O Sc", "tags": "0101000010011010010001010111010000100011110111101101010110111110100100111122112212211212121122221111122122211221212221111222122111121211122221211111111111", "positions_angstrom": [[2.121, 7.28, 5.43], [6.551, 8.377, 10.131], [10.264, 1.556, 8.165], [6.609, 1.772, 11.647], [2.691, 8.242, 7.92], [8.355, 8.876, 6.985], [4.831, 10.38, 6.314], [0.05, 10.174, 6.204], [5.581, 4.32, 11.16], [6.27, 8.581, 8.553], [0.687, 0.964, 6.942], [4.419, 0.308, 12.643], [1.355, 2.431, 10.209], [10.127, 7.461, 5.801], [2.656, 7.25, 11.164], [0.096, 8.623, 8.217], [5.405, 4.219, 6.58], [5.193, 5.67, 10.393], [1.073, 3.748, 7.77], [0.381, 2.865, 8.924], [3.674, 9.359, 5.736], [9.498, 4.471, 11.079], [3.021, 3.514, 5.907], [8.147, 8.388, 10.438], [0.8, 4.905, 5.446], [4.171, 6.13, 17.903], [7.636, 7.266, 18.704], [2.046, 0.822, 14.269], [0.868, 6.426, 6.014], [7.466, 6.956, 15.346], [1.425, 3.586, 6.195], [3.498, 0.993, 8.537], [4.831, 1.484, 5.84], [4.603, 10.494, 7.906], [5.701, 9.547, 10.821], [6.742, 6.724, 6.823], [9.913, 8.779, 6.755], [4.023, 2.496, 8.139], [3.515, 0.576, 10.109], [1.915, 6.762, 12.561], [8.394, 1.804, 15.191], [9.558, 6.093, 11.032], [6.857, 8.356, 7.067], [3.679, 6.09, 10.77], [3.258, 8.731, 11.356], [9.766, 3.821, 9.615], [8.112, 7.28, 12.853], [1.055, 6.288, 7.633], [3.34, 8.626, 14.982], [8.618, 6.587, 14.216], [1.317, 7.613, 8.523], [9.032, 7.579, 11.524], [0.813, 2.128, 5.792], [10.25, 8.505, 12.006], [2.126, 0.716, 7.684], [2.449, 9.682, 13.989], [1.579, 1.503, 12.826], [6.137, 9.443, 6.071], [8.079, 4.0, 11.595], [1.477, 7.293, 10.066], [4.221, 10.088, 11.236], [0.202, 3.865, 12.081], [1.266, 4.93, 14.952], [5.452, 5.758, 7.193], [6.639, 3.331, 11.919], [3.242, 7.932, 6.402], [4.287, 6.706, 6.587], [6.108, 6.945, 10.758], [4.372, 2.923, 6.596], [5.309, 5.519, 8.8], [1.508, 2.789, 11.809], [8.697, 5.0, 14.123], [7.727, 9.735, 18.915], [0.85, 6.405, 16.241], [2.502, 3.457, 20.549], [4.252, 4.871, 21.034], [7.676, 5.876, 17.264], [9.628, 3.467, 18.33], [4.252, 10.118, 21.048], [6.006, 5.983, 20.754], [5.969, 8.485, 18.497], [9.501, 3.453, 20.553], [0.752, 4.868, 21.034], [2.528, 9.103, 18.408], [0.962, 2.676, 17.549], [2.502, 0.731, 20.752], [9.394, 8.522, 18.398], [4.251, 8.744, 22.52], [0.371, 0.696, 17.111], [7.748, 3.496, 22.507], [4.317, 0.784, 16.801], [4.021, 2.552, 17.866], [9.503, 2.202, 22.136], [2.501, 8.705, 20.564], [4.248, 3.499, 22.505], [0.753, 10.116, 21.048], [0.699, 0.589, 15.151], [3.631, 9.241, 16.442], [9.046, 4.353, 16.665], [7.679, 3.57, 15.07], [4.708, 8.093, 14.344], [7.754, 4.869, 21.038], [0.751, 6.303, 22.565], [6.317, 9.272, 16.704], [4.252, 1.06, 22.565], [5.999, 3.458, 20.551], [5.999, 8.706, 20.565], [0.716, 4.741, 18.932], [5.608, 6.55, 17.268], [0.752, 1.059, 22.566], [0.755, 3.497, 22.505], [6.452, 4.124, 16.622], [2.502, 7.45, 22.144], [4.404, 4.814, 18.905], [7.757, 6.302, 22.568], [9.502, 0.726, 20.757], [6.004, 0.731, 20.754], [2.827, 5.485, 17.188], [2.146, 7.529, 15.113], [4.448, 10.007, 18.858], [0.534, 9.901, 18.92], [9.503, 5.981, 20.75], [9.5, 8.702, 20.563], [4.252, 6.304, 22.564], [5.944, 3.22, 18.365], [7.75, 10.116, 21.05], [6.002, 2.207, 22.135], [1.255, 7.805, 17.659], [2.423, 3.751, 18.341], [6.369, 1.427, 17.848], [9.122, 1.64, 17.792], [2.503, 2.207, 22.134], [3.944, 7.498, 18.711], [2.501, 5.983, 20.749], [10.095, 7.198, 14.643], [6.393, 3.339, 13.56], [7.616, 0.453, 16.454], [7.752, 1.057, 22.57], [9.504, 7.449, 22.144], [0.752, 8.744, 22.52], [6.004, 7.452, 22.146], [7.717, 4.439, 18.885], [7.747, 8.743, 22.521], [5.773, 1.155, 15.479], [2.668, 3.811, 12.287], [6.377, 8.494, 14.965], [0.868, 8.334, 13.53], [2.314, 0.442, 17.577], [1.757, 5.02, 13.268], [9.36, 9.726, 16.781], [7.28, 9.931, 14.355], [3.206, 1.427, 15.178], [9.535, 6.776, 17.231], [6.123, 0.927, 13.434]]}, "structure_after_r2SCAN": {"cell_angstrom": [10.5, 10.5, 28.0], "elements": "O Si O O O O Si O O O Si O O O Si O O Si O Si O Si O O O Si O Si Si O Si Si O O O O Si O O O O O Si O O O O O Si Si Si Si O O O O O O O O Si O O Si Si Si O O Si O Si O O Hf O Hf Hf Hf Hf O Hf O Hf Hf O O Hf O Hf O Hf O Hf O O Hf O O O Hf O Hf O O O O O O O O O O Hf O O O O O O O O O O O Hf Hf Hf O Hf O O Hf O O O O Hf O Hf O Hf O O O O Ga Sc O Ga O O O O Sc", "tags": "0101000010011010010001010111010000100011110111101101010110111110100100111122112212211212121122221111122122211221212221111222122111121211122221211111111111", "positions_angstrom": [[2.121, 7.28, 5.43], [6.507, 8.46, 10.125], [10.264, 1.556, 8.165], [6.503, 1.898, 11.598], [2.691, 8.242, 7.92], [8.355, 8.876, 6.985], [4.831, 10.38, 6.314], [0.05, 10.174, 6.204], [5.48, 4.412, 11.141], [6.27, 8.581, 8.553], [0.687, 0.964, 6.942], [4.293, 0.424, 12.638], [1.368, 2.581, 10.214], [10.127, 7.461, 5.801], [2.595, 7.335, 11.197], [0.096, 8.623, 8.217], [5.405, 4.219, 6.58], [5.183, 5.775, 10.373], [1.073, 3.748, 7.77], [0.381, 2.865, 8.924], [3.674, 9.359, 5.736], [9.406, 4.606, 10.96], [3.021, 3.514, 5.907], [8.101, 8.619, 10.351], [0.8, 4.905, 5.446], [3.82, 6.661, 17.828], [7.285, 7.803, 18.638], [1.754, 1.178, 14.24], [0.868, 6.426, 6.014], [7.225, 7.321, 15.196], [1.425, 3.586, 6.195], [3.498, 0.993, 8.537], [4.831, 1.484, 5.84], [4.603, 10.494, 7.906], [5.55, 9.534, 10.83], [6.742, 6.724, 6.823], [9.913, 8.779, 6.755], [4.023, 2.496, 8.139], [3.451, 0.612, 10.102], [1.837, 6.874, 12.592], [8.144, 2.225, 15.324], [9.392, 6.231, 10.861], [6.857, 8.356, 7.067], [3.711, 6.276, 10.8], [3.072, 8.857, 11.448], [9.726, 3.84, 9.565], [8.029, 7.58, 12.707], [1.055, 6.288, 7.633], [3.096, 9.016, 15.002], [8.426, 6.935, 14.112], [1.317, 7.613, 8.523], [8.977, 7.741, 11.378], [0.813, 2.128, 5.792], [10.254, 8.6, 11.824], [2.126, 0.716, 7.684], [2.152, 10.04, 14.031], [1.351, 1.715, 12.747], [6.137, 9.443, 6.071], [8.011, 4.106, 11.517], [1.46, 7.277, 10.062], [4.109, 10.151, 11.264], [0.117, 4.108, 12.003], [0.962, 5.277, 15.007], [5.452, 5.758, 7.193], [6.572, 3.455, 11.851], [3.242, 7.932, 6.402], [4.287, 6.706, 6.587], [6.186, 6.983, 10.723], [4.372, 2.923, 6.596], [5.309, 5.519, 8.8], [1.407, 3.021, 11.786], [8.49, 5.345, 14.026], [7.362, 10.31, 18.794], [0.535, 6.836, 16.225], [2.132, 4.043, 20.458], [3.882, 5.457, 20.944], [7.349, 6.408, 17.178], [9.272, 3.992, 18.284], [3.882, 10.705, 20.957], [5.636, 6.569, 20.663], [5.604, 8.989, 18.416], [9.131, 4.04, 20.462], [0.382, 5.455, 20.944], [2.164, 9.626, 18.327], [0.604, 3.179, 17.56], [2.132, 1.317, 20.661], [9.06, 9.039, 18.322], [3.881, 9.331, 22.429], [0.007, 1.236, 17.041], [7.378, 4.082, 22.416], [3.958, 1.321, 16.741], [3.653, 3.133, 17.719], [9.133, 2.789, 22.045], [2.131, 9.291, 20.474], [3.879, 4.085, 22.414], [0.383, 10.703, 20.957], [0.398, 1.133, 15.111], [3.371, 9.703, 16.432], [8.739, 4.881, 16.613], [7.451, 3.976, 15.035], [4.456, 8.47, 14.37], [7.384, 5.455, 20.947], [0.382, 6.889, 22.474], [6.133, 9.622, 16.628], [3.883, 1.646, 22.474], [5.629, 4.045, 20.46], [5.63, 9.293, 20.474], [0.359, 5.323, 18.826], [5.26, 7.04, 17.191], [0.383, 1.645, 22.475], [0.385, 4.084, 22.414], [6.159, 4.605, 16.512], [2.132, 8.036, 22.053], [4.047, 5.358, 18.836], [7.388, 6.889, 22.477], [9.132, 1.312, 20.666], [5.634, 1.318, 20.663], [2.477, 6.018, 17.138], [1.939, 7.877, 15.119], [4.089, 10.556, 18.772], [0.194, 10.45, 18.848], [9.134, 6.567, 20.659], [9.13, 9.289, 20.472], [3.882, 6.89, 22.473], [5.581, 3.79, 18.26], [7.381, 10.703, 20.959], [5.633, 2.793, 22.044], [0.9, 8.323, 17.589], [2.064, 4.288, 18.274], [5.966, 1.974, 17.838], [8.767, 2.152, 17.851], [2.133, 2.794, 22.043], [3.597, 8.019, 18.657], [2.131, 6.57, 20.658], [9.887, 7.568, 14.57], [6.292, 3.513, 13.484], [7.273, 0.915, 16.572], [7.383, 1.644, 22.479], [9.134, 8.036, 22.053], [0.382, 9.331, 22.429], [5.634, 8.038, 22.054], [7.354, 4.992, 18.802], [7.378, 9.329, 22.43], [5.498, 1.46, 15.468], [2.544, 3.994, 12.404], [6.152, 8.895, 14.885], [0.79, 8.527, 13.394], [1.958, 0.936, 17.452], [1.575, 5.185, 13.363], [9.051, 10.236, 16.738], [7.089, 10.277, 14.254], [2.939, 1.855, 15.064], [9.194, 7.302, 17.171], [5.939, 1.197, 13.415]]}, "run_times": ["melt and quench of 2 cells with the learned potential PET-MAD, 64 runs (154 atoms): 1,962 to 5,348 s each on 4 vCPUs (AMD EPYC, Intel Xeon).", "r²SCAN relaxation, 128 runs (154 atoms): 89 to 797 s each on 16 vCPUs (AMD EPYC, Intel Xeon).", "HSE06 single point, 4 runs (154 atoms): 390 to 873 s each on 16 vCPUs (AMD EPYC, Intel Xeon)."]}